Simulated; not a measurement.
{"series": "Cu on Li's site in different crystals", "what_changes": "the host, in order of its band gap", "about": "These values are gathered from the members' own records, and the series may have further members that aren't given here. A pair of members is compared in the methods that have both. The methods disagree on it if two put it in opposite orders, each by more than any stated margin, and it's otherwise too close to tell if one is within that margin. Signs are counted likewise. A percentage is null where the mean size is within the margin. Agreement between methods doesn't show that they're right.", "quantities": [{"quantity": "the donor level, at which it stops being positive, in eV below the conduction-band bottom", "methods_and_checks": ["Each member is one guest atom in a supercell at one k-point, corrected for the cell's size, and usually by a larger cell in r²SCAN, which in narrow gaps has four. With VASP its structures were searched for in PBEsol and relaxed in r²SCAN, with rVV10 where that is named. The hybrids HSE06 and DD-RSH-CAM, in our DFT code, start mainly from those and from each other's, and r²SCAN's levels are set against HSE06's band edges, so the three aren't independent. Spin–orbit coupling is left out. Where an element has several sites, members may be on different ones. A value that isn't settled is left out, and the members' own records have further doubts. On 104 measured levels r²SCAN was 14% of the gap off on average, which passed our mark. It missed on 3d metals on a site and in Ge. On 105 measured levels HSE06 was 13% of the gap off on average, which passed our mark. It missed on 3d metals on a site, on interstitials and in Ge. On 98 measured levels DD-RSH-CAM was 16% of the gap off on average, which passed our mark. It missed on 3d metals on a site, on interstitials, in Ge, on single acceptors, on interstitial hydrogen and on 3d metals. The tests of the method as it's run here weren't blind: the calculation, and our rules for which values count, were refined after results on those cases had been seen, though nothing was fitted to them. In earlier blind tests against measurement, all three passed our mark on hydrogen and missed it on single donors, and r²SCAN passed it on 3d metals and missed it on single acceptors. A level in the gap is never negative, so the tally of signs says nothing here."], "members": [{"member": "LiNbO3 (R3c)", "r²SCAN": 2.02, "HSE06": 1.93, "DD-RSH-CAM": 1.29}, {"member": "LiTaO3 (R3c)", "r²SCAN": 2.5, "HSE06": 2.33, "DD-RSH-CAM": 1.71}], "agreement": {"margin": 0.05, "all methods": {"on_each_member's_sign": {"agree": 2, "disagree": 0}, "on_each_pair's_order": {"agree": 1, "disagree": 0}}, "HSE06 against r²SCAN": {"on_each_member's_sign": {"agree": 2, "disagree": 0}, "on_each_pair's_order": {"agree": 1, "disagree": 0}, "mean_difference": -0.13, "mean_absolute_difference_as_percent_of_the_mean_size": 5.8, "mean_absolute_difference_in_changes_between_members_as_percent_of_their_mean_size": 16.7}, "DD-RSH-CAM against r²SCAN": {"on_each_member's_sign": {"agree": 2, "disagree": 0}, "on_each_pair's_order": {"agree": 1, "disagree": 0}, "mean_difference": -0.76, "mean_absolute_difference_as_percent_of_the_mean_size": 33.6, "mean_absolute_difference_in_changes_between_members_as_percent_of_their_mean_size": 12.5}}}, {"quantity": "formation energy from the elements at 0 K, with the Fermi level in mid-gap, in eV", "methods_and_checks": ["The guest comes from its element at 0 K, and any atom that it replaces returns to its own, so no compound limits their chemical potentials. The Fermi level is in the middle of HSE06's gap, and each method has its own lowest charge there. The elements have r²SCAN's structures and magnetic orders in each method, but for weak moments and moves worth under 0.05 eV, and any change that r²SCAN found in a larger supercell is added in each. Unless it's noted otherwise, the r²SCAN and rev-vdW-DF2 values are VASP's, shifted by our DFT code's difference from it on single points in r²SCAN. The HSE06 value comes from the same code and supercells as its levels, with no dispersion forces. The rev-vdW-DF2 value comes from single points in VASP on r²SCAN's structures and spins, at each charge within 0.5 eV of the lowest in r²SCAN. HSE06's and rev-vdW-DF2's formation energies haven't been checked against measurements."], "members": [{"member": "LiNbO3 (R3c)", "r²SCAN": 3.0, "HSE06": 2.73, "rev-vdW-DF2": 3.33}, {"member": "LiTaO3 (R3c)", "note": "The charge in mid-gap is +1 in r²SCAN, +1 in HSE06, 0 in rev-vdW-DF2.", "r²SCAN": 3.34, "HSE06": 3.0, "rev-vdW-DF2": 3.53}], "agreement": {"margin": 0.1, "all methods": {"on_each_member's_sign": {"agree": 2, "disagree": 0}, "on_each_pair's_order": {"agree": 1, "disagree": 0}}, "HSE06 against r²SCAN": {"on_each_member's_sign": {"agree": 2, "disagree": 0}, "on_each_pair's_order": {"agree": 1, "disagree": 0}, "mean_difference": -0.305, "mean_absolute_difference_as_percent_of_the_mean_size": 9.6, "mean_absolute_difference_in_changes_between_members_as_percent_of_their_mean_size": 20.6}, "rev-vdW-DF2 against r²SCAN": {"on_each_member's_sign": {"agree": 2, "disagree": 0}, "on_each_pair's_order": {"agree": 1, "disagree": 0}, "mean_difference": 0.26, "mean_absolute_difference_as_percent_of_the_mean_size": 8.2, "mean_absolute_difference_in_changes_between_members_as_percent_of_their_mean_size": 41.2}}}]}